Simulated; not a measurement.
{"formula": "La8SiAs5", "space_group": "I-4", "property": "magnetic ground state among collinear orders", "method": {"name": "r²SCAN+rVV10", "program": "dft", "known_error": "On metals with no moment on V to Ni or in an f shell in our tests, it told rightly whether a magnet has a net moment or is an antiferromagnet in 4 of 7, gave moments to 7 of 18 that have no magnetic order, and made weak magnets' moments several times too large. Its competing phases and elements may have used any of our builds. Put on one zero, their energies agreed within 0.13 meV per atom in nine of ten, but about one magnetic run in fifty ended in another state."}, "values": {"magnetic_order": "none", "kind_of_order_is_decided_in_this_method": true, "net_moment_μB_per_formula_unit": 0.0}, "structure": {"cell": {"a": 9.199, "c": 9.203}, "sites": [["La", "8g", 0.0659, 0.3167, 0.9428], ["La", "8g", 0.0681, 0.1818, 0.3058], ["Si", "2a", 0, 0, 0], ["As", "2c", 0, 0.5, 0.25], ["As", "8g", 0.1249, 0.2486, 0.6249]], "relaxed_in": "r²SCAN+rVV10", "starting_structure": "a calculated one from the Alexandria database"}, "ground_state": {"method": "r²SCAN+rVV10", "program": "dft", "energy_above_hull_meV_per_atom": 16}, "notes_on_the_results": {"notes": ["Weak moments appear on a coarse mesh of k-points, but not on the finest."]}}